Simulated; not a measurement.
{"formula": "Ba6Ca2Ru3TaO18", "space_group": "Cm", "property": "surface energy and band edges", "of": {"face": "(2 0 -1)", "terminations": ["Ba2O4, with RuO2 at 0.23 Å beneath it as cut", "BaO, with Ca at 0.43 Å beneath it as cut"]}, "method": {"name": "r²SCAN on a slab", "program": "dft"}, "notes": ["The cut breaks 24.0 Ba–O (2.71 to 3.27 Å), 4.4 Ca–O (2.24 to 2.27 Å) and 1.1 Ru–O (1.89 Å) bonds per nm², for the two new faces together.", "The slab's two sides differ, so its energy and stress are their means, and any pair of numbers is in the order of the terminations.", "The slab is bare and stoichiometric. A learned potential (PET-OMat) chose its cut.", "The values leave out spin–orbit coupling.", "The remaining notes are on the crystal's structure and ground state.", "The magnetic orders were compared without spin–orbit coupling, which is strong on Ru, and can change which is lowest.", "r²SCAN can choose the wrong magnetic order, or give one to a crystal that really has none."], "caution": "Some of these results are doubtful; see the notes after them.", "values": {"mean_surface_energy_J_per_m2": null, "ionisation_energy_eV": null, "electron_affinity_eV": null}, "structure": {"cell": {"a": 10.288, "b": 5.931, "c": 14.692, "beta": 91.18}, "sites": [["Ba", "2a", 0, 0, 0], ["Ba", "2a", 0.0059, 0, 0.6961], ["Ba", "2a", 0.3299, 0, 0.5013], ["Ba", "2a", 0.3372, 0, 0.1903], ["Ba", "2a", 0.6626, 0, 0.3378], ["Ba", "2a", 0.6723, 0, 0.8434], ["Ca", "2a", 0.6689, 0, 0.0904], ["Ca", "2a", 0.6687, 0, 0.5929], ["Ru", "2a", 0.0071, 0, 0.2463], ["Ru", "2a", 0.3301, 0, 0.9331], ["Ru", "2a", 0.3441, 0, 0.7501], ["Ta", "2a", 0.9926, 0, 0.4369], ["O", "2a", 0.1484, 0, 0.3483], ["O", "2a", 0.1878, 0, 0.8324], ["O", "2a", 0.4775, 0, 0.0105], ["O", "2a", 0.5065, 0, 0.6928], ["O", "2a", 0.8231, 0, 0.486], ["O", "2a", 0.861, 0, 0.1671], ["O", "4b", 0.0615, 0.2399, 0.5073], ["O", "4b", 0.0932, 0.2325, 0.1833], ["O", "4b", 0.2448, 0.2333, 0.9951], ["O", "4b", 0.2745, 0.2317, 0.6755], ["O", "4b", 0.4115, 0.2257, 0.8453], ["O", "4b", 0.4261, 0.2756, 0.3328]], "relaxed_in": "r²SCAN", "starting_structure": "a calculated one from the Materials Project", "slab": {"atoms": 180, "thickness_A": 29.3, "surface_cell": {"a": 5.93, "b": 15.75, "gamma": 100.9}}}, "ground_state": {"method": "r²SCAN", "program": "dft", "energy_above_hull_meV_per_atom": 10, "magnetic_order": "antiferromagnetic"}, "notes_on_the_results": {"notes": ["As cut, the slab has an electric field inside, from a polar cut or from charge that passes between its sides, and it wasn't relaxed. Another termination of this face needn't have one. Such a field tilts a slab's levels, and makes its energy depend on its thickness. So its figures are unreliable, and none is given as a value.", "The remaining notes are on the crystal's structure and ground state.", "The crystal's relaxation began in space group P3m1 with 30 atoms in the primitive cell, and didn't keep that symmetry.", "Without a U, the gap in r²SCAN of a compound with moments on an open d shell can be several times too narrow."], "on_the_method": {"known_error": "None applies, since it gives no value."}}, "run_times": {"this_property": ["The learned potential PET-OMat, first guess at the structure, which DFT may not use (60 atoms): 24 s on 4 vCPUs (AMD EPYC).", "The learned potential PET-OMat, screening and relaxations of candidate slabs, 9 runs: from 10 s (at most 96 atoms) to 20 min (at most 200 atoms, 11 faces) on 16 vCPUs (AMD EPYC), summing to 38 min.", "r²SCAN single point, 16 runs (spin-polarised): from 32 min (180 atoms, 8 k-points, cell with vacuum) to 5.0 h (180 atoms, 40 k-points, cell with vacuum) on 32 vCPUs, summing to 22 h.", "r²SCAN single point, 11 runs (spin-polarised): from 2.5 min (60 atoms, 20 k-points) to 39 min (120 atoms, 8 k-points, cell with vacuum) on 16 vCPUs, summing to 2.0 h.", "r²SCAN single point, out of memory (300 atoms, 20 k-points, spin-polarised, cell with vacuum): 13 s on 16 vCPUs (AMD EPYC).", "r²SCAN single point, out of memory (300 atoms, 4 k-points, spin-polarised, cell with vacuum): 5 s on 32 vCPUs (Intel Xeon).", "r²SCAN single point, with its SCF unconverged, 2 runs (300 atoms, 4 k-points, spin-polarised, cell with vacuum): 2.3 to 3.7 h each on 32 vCPUs (Intel Xeon).", "r²SCAN single point, with its SCF unconverged (120 atoms, 8 k-points, spin-polarised, cell with vacuum): 2.2 h on 16 vCPUs (Intel Xeon).", "r²SCAN relaxation in a fixed cell, 4 runs (spin-polarised, cell with vacuum): from 11 min (60 atoms, 6 k-points, 8 steps) to 3.7 h (120 atoms, 12 k-points, 9 steps) on 16 vCPUs, summing to 4.4 h.", "r²SCAN relaxation in a fixed cell, 2 runs (120 atoms, 28 k-points, spin-polarised, cell with vacuum): 47 min (3 steps) and 98 min (10 steps) on 32 vCPUs (AMD EPYC).", "r²SCAN single point with band energies, 2 runs (120 atoms, 60 k-points, bands at 18 k-points, spin-polarised, cell with vacuum): 46 to 87 min each on 32 vCPUs.", "r²SCAN single point with band energies (60 atoms, 10 k-points, bands at 1 k-point, spin-polarised): 1.7 min on 16 vCPUs (AMD EPYC).", "HSE06 single point with band energies (60 atoms, 6 k-points, bands at 4 k-points, spin-polarised): 21 min on 32 vCPUs (AMD EPYC).", "HSE06 single point, 2 runs (60 atoms, 8 k-points, spin-polarised, cell with vacuum): 46 to 78 min each on 32 vCPUs (AMD EPYC).", "Together these used 1273 vCPU-hours.", "These runs were for 8 cuts of its faces together."]}}